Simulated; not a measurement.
{"material": "amorphous Si₂₈Ga₁₀Se₆₂", "family": "selector and phase-change alloys", "design": {"base": "Se", "second": "Si", "second_percent": 28, "third": "Ga", "third_percent": 10, "fourth": null, "fourth_percent": 0}, "nominal_atomic_percent": {"Ga": 10.0, "Se": 62.0, "Si": 28.0}, "method": "One cell of this glass, which learned potentials quenched from the melt and DFT then relaxed. One cell's values scatter about the glass's. The melts were cooled under a load, which was chosen to bring six trial glasses near their measured densities. So fast a quench leaves more disorder than a real glass has, and the composition may really crystallise or unmix. VASP then calculated the cells in r²SCAN+rVV10 at one k-point, without spin. A cell counts as relaxed if no force is over 0.15 eV/Å. A learned potential proposes how the ions follow a strain or a field, and directions in which it slides are pinned. That can leave one cell's modulus a fifth too high. The moduli are Voigt's averages, an upper bound. Neighbours are counted within 0.4 Å of the sum of their covalent radii but not across four-membered rings, and their means are over the atoms. The mean bond length averages each kind of bond's median. The formation energy is from the elements' crystals and molecules, whose runs had their own cutoff and k-meshes, with no correction. The electrons' responses are plain r²SCAN's. The spectrum is of independent electrons on a finer mesh, with the empty bands raised by HSE06's shift. Tauc's line is fitted where α is 100,000 to 400,000 per cm. The index is at 1550 nm, from that spectrum alone. The index leaves out the defects' absorption, below the Tauc gap or under 0.25 eV in r²SCAN. A nearly gapless cell's index can be a fifth from the others'.", "check_against_measurements": {"summary": "Against measurements on chalcogenide films and glasses, this method's mean error, and its root-mean-square error in a change, were: density 3% low and 4% (32 cases, and 1 with no value); Young's modulus 14% low and 20% (32 cases); index 7% high and 11% (18 cases); dielectric constant κ 4% high and 24% (8 cases, and 2 with no value); Tauc gap 22% low and 29% (27 cases). Over amorphous materials of all sorts, they were 1% high and 2% for 50 bond lengths, and 1% high and 13% for 53 coordination numbers. Between like materials the Tauc gap did no better than predicting no change. There were too few cases to judge dielectric constant κ. No formation energy or thermal conductivity was compared.", "properties": {"density": {"bar": "met", "least_change_taken_as_resolved": "10%"}, "Young's modulus": {"bar": "missed, with an error in a change of 20%, against a bar of 13% and 44% for predicting no change", "least_change_taken_as_resolved": "22%"}, "refractive index": {"bar": "missed, with an error in a change of 11%, against a bar of 3.5% and 22% for predicting no change", "least_change_taken_as_resolved": "13%"}, "mean bond length": {"bar": "missed, with an error in a change of 2.7% among films, against a bar of 2% and 22% for predicting no change", "least_change_taken_as_resolved": "4%"}, "mean coordination number": {"bar": "missed, with an error in a change of 13% (15% among films), against a bar of 10% and 69% for predicting no change", "least_change_taken_as_resolved": "17%"}}, "failed": {"Tauc gap, between like materials": "an error in a change of 29%, against a bar of 9% and 24% for predicting no change"}}, "atoms_in_the_cell": {"Ga": 10, "Se": 62, "Si": 28}, "density_g_per_cm3": 3.695, "youngs_modulus_gpa": 22.532, "mean_coordination": 2.86, "mean_bond_length_angstrom": 2.338, "formation_energy_ev_per_atom": -0.416, "static_dielectric_constant": 7.482, "refractive_index": 2.293, "tauc_gap_ev": 2.327, "bulk_modulus_gpa": 16.456, "shear_modulus_gpa": 8.859, "electronic_dielectric_constant": 5.306, "hse06_gap_between_levels_at_gamma_ev": 1.454, "failures": [], "structure_from_the_learned_potential": {"cubic_cell_side_angstrom": 14.089, "positions_angstrom": {"Ga": [[2.872, 8.349, 3.526], [1.915, 9.474, 12.82], [8.405, 4.011, 6.277], [0.685, 13.154, 13.272], [5.53, 10.991, 2.114], [7.443, 13.381, 8.261], [13.365, 6.364, 13.991], [0.503, 1.423, 10.996], [2.447, 10.045, 10.542], [13.277, 11.267, 10.843]], "Se": [[8.017, 3.34, 8.744], [7.798, 10.996, 8.48], [13.218, 7.82, 6.544], [0.567, 10.935, 5.443], [6.672, 3.705, 12.566], [2.785, 8.057, 5.954], [13.249, 0.404, 9.343], [10.268, 4.54, 13.113], [2.855, 4.662, 7.381], [11.365, 9.488, 3.928], [3.25, 2.868, 13.601], [7.371, 9.511, 1.975], [13.95, 10.945, 13.197], [2.156, 0.903, 7.753], [12.853, 5.764, 11.667], [2.571, 3.261, 3.058], [2.298, 13.888, 11.516], [4.477, 6.655, 3.007], [7.717, 11.27, 12.64], [5.96, 0.649, 6.857], [9.307, 2.117, 5.299], [6.055, 4.803, 5.363], [2.742, 6.002, 0.181], [9.747, 14.081, 7.908], [13.11, 8.866, 10.297], [6.021, 13.224, 2.805], [13.133, 12.496, 2.44], [9.693, 8.117, 12.234], [9.515, 12.766, 3.797], [4.279, 11.277, 7.246], [10.401, 1.938, 11.185], [9.135, 6.307, 5.991], [1.637, 0.224, 4.321], [6.237, 6.349, 8.524], [11.059, 12.158, 11.133], [6.627, 8.849, 5.51], [7.961, 6.336, 0.944], [6.018, 2.736, 2.115], [5.959, 8.013, 11.71], [12.72, 14.071, 6.042], [0.7, 6.125, 3.535], [11.643, 7.463, 1.13], [14.031, 3.401, 6.026], [11.008, 4.906, 3.211], [10.497, 7.056, 8.969], [13.699, 4.006, 0.425], [1.107, 3.625, 10.386], [3.818, 10.627, 3.807], [2.912, 7.936, 9.366], [4.179, 10.624, 14.057], [8.77, 0.629, 0.476], [10.642, 10.91, 0.629], [11.692, 1.55, 2.498], [7.203, 0.252, 10.47], [4.703, 11.398, 10.67], [2.078, 13.653, 1.018], [4.476, 2.388, 10.047], [5.47, 0.188, 13.438], [11.384, 10.667, 7.504], [1.092, 9.052, 2.119], [0.994, 11.477, 9.315], [13.107, 0.862, 12.942]], "Si": [[11.454, 7.37, 11.032], [5.446, 2.41, 13.988], [2.632, 5.465, 2.419], [8.269, 4.262, 0.017], [2.565, 2.881, 8.847], [4.406, 9.556, 5.77], [11.848, 0.166, 11.067], [8.379, 11.124, 0.769], [0.574, 1.213, 6.092], [9.984, 2.868, 3.255], [5.901, 2.403, 8.276], [5.685, 10.394, 8.8], [1.244, 7.727, 0.239], [3.256, 0.606, 13.489], [6.966, 6.773, 6.278], [9.979, 6.636, 13.985], [8.28, 2.578, 1.609], [12.66, 9.893, 5.75], [5.061, 4.427, 7.414], [12.731, 3.58, 2.402], [11.985, 8.619, 8.263], [0.483, 3.859, 3.837], [5.088, 8.231, 9.579], [8.989, 1.229, 9.578], [5.714, 10.205, 12.429], [13.942, 12.898, 4.528], [8.118, 13.102, 1.97], [11.115, 11.471, 2.791]]}}, "structure_relaxed_by_dft": {"cubic_cell_side_angstrom": 14.206, "positions_angstrom": {"Ga": [[2.893, 8.39, 3.548], [2.01, 9.54, 12.977], [8.447, 4.031, 6.347], [0.695, 13.225, 13.375], [5.581, 11.077, 2.188], [7.502, 13.491, 8.325], [13.467, 6.423, 14.121], [0.514, 1.4, 11.088], [2.496, 10.143, 10.678], [13.455, 11.316, 10.953]], "Se": [[8.076, 3.336, 8.83], [7.848, 11.103, 8.511], [13.313, 7.931, 6.535], [0.538, 11.071, 5.451], [6.766, 3.654, 12.676], [2.764, 8.167, 5.994], [13.364, 0.421, 9.41], [10.345, 4.572, 13.152], [2.894, 4.71, 7.523], [11.479, 9.614, 3.916], [3.306, 2.889, 13.721], [7.407, 9.589, 1.986], [14.111, 10.99, 13.322], [2.156, 0.962, 7.797], [12.925, 5.816, 11.772], [2.561, 3.318, 3.056], [2.315, 13.983, 11.637], [4.482, 6.665, 3.083], [7.761, 11.382, 12.798], [5.993, 0.667, 6.941], [9.375, 2.165, 5.316], [6.063, 4.848, 5.509], [2.809, 6.06, 0.163], [9.82, 14.202, 7.976], [13.262, 8.911, 10.327], [6.077, 13.314, 2.855], [13.207, 12.673, 2.448], [9.822, 8.2, 12.286], [9.584, 12.86, 3.82], [4.305, 11.33, 7.343], [10.46, 1.857, 11.305], [9.167, 6.325, 6.033], [1.653, 0.217, 4.382], [6.322, 6.4, 8.645], [11.23, 12.212, 11.18], [6.649, 8.882, 5.583], [8.031, 6.384, 0.836], [6.076, 2.782, 2.116], [5.966, 8.117, 11.859], [12.82, 0.039, 6.049], [0.662, 6.186, 3.491], [11.706, 7.516, 1.1], [0.025, 3.464, 6.03], [11.113, 4.958, 3.236], [10.646, 7.141, 9.006], [13.784, 4.035, 0.414], [1.145, 3.619, 10.533], [3.85, 10.67, 3.856], [2.971, 8.019, 9.489], [4.206, 10.654, 0.003], [8.797, 0.652, 0.541], [10.704, 11.02, 0.641], [11.714, 1.612, 2.466], [7.253, 0.224, 10.55], [4.774, 11.501, 10.775], [2.055, 13.81, 1.006], [4.506, 2.37, 10.141], [5.487, 0.172, 13.597], [11.497, 10.769, 7.54], [1.164, 9.126, 2.096], [1.055, 11.592, 9.438], [13.216, 0.82, 13.024]], "Si": [[11.581, 7.443, 11.086], [5.502, 2.41, 14.106], [2.632, 5.528, 2.407], [8.366, 4.284, 14.197], [2.588, 2.903, 8.959], [4.434, 9.623, 5.843], [11.966, 0.124, 11.136], [8.434, 11.22, 0.805], [0.576, 1.256, 6.118], [10.04, 2.945, 3.267], [5.956, 2.406, 8.382], [5.744, 10.475, 8.895], [1.269, 7.754, 0.22], [3.274, 0.623, 13.602], [7.008, 6.814, 6.384], [10.078, 6.68, 14.022], [8.329, 2.64, 1.634], [12.756, 10.012, 5.755], [5.106, 4.477, 7.589], [12.823, 3.619, 2.397], [12.119, 8.719, 8.293], [0.466, 3.912, 3.802], [5.147, 8.314, 9.703], [9.054, 1.2, 9.668], [5.75, 10.315, 12.565], [14.037, 13.044, 4.546], [8.17, 13.206, 2.007], [11.208, 11.603, 2.797]]}}, "run_times": ["melt and quench on a learned NEP in LAMMPS, and an anneal on PET-MAD-S 1.6, 6 runs (100 atoms): 1,290 to 1,922 s each on 4 vCPUs (AMD EPYC).", "r²SCAN+rVV10 relaxation in VASP, 6 runs (100 atoms): 416 to 2,733 s each on 16 vCPUs (AMD EPYC, Intel Xeon).", "r²SCAN response to a field in VASP, 4 runs (100 atoms): 936 to 2,208 s each on 16 vCPUs (AMD EPYC, Intel Xeon).", "r²SCAN+rVV10 force constants in VASP, 4 runs (100 atoms): 393 to 1,090 s each on 16 vCPUs (AMD EPYC, Intel Xeon).", "r²SCAN+rVV10 elastic constants in VASP, 5 runs (100 atoms): 532 to 2,661 s each on 16 vCPUs (AMD EPYC, Intel Xeon).", "HSE06 levels in VASP, 4 runs (100 atoms): 175 to 225 s each on 16 vCPUs (AMD EPYC).", "r²SCAN optical spectrum in VASP, 4 runs (100 atoms): 361 to 814 s each on 16 vCPUs (AMD EPYC, Intel Xeon).", "r²SCAN+rVV10 elastic constants in VASP, with no result: 207 s on 16 vCPUs (Intel Xeon)."]}